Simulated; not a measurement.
{"formula": "Y3W2N6", "space_group": "I4/mmm", "property": "optical response and colour of a metal", "method": {"name": "r²SCAN", "program": "dft", "known_error": "In our tests on 21 metals, its reflectance near 633 nm missed the measured one by 4 percentage points in the median, but by 19 to 28 in copper, TiN and AuAl₂, and in an earlier test by 38 in VN."}, "notes": ["The spectrum is that of independent particles, without local fields or spin–orbit coupling. The free electrons' damping isn't calculated, but taken as 0.1 eV. The transitions between bands are smeared by 0.1 eV, and their lifetimes, which would smooth peaks and dips, are left out.", "A reflectance is a flat surface's at normal incidence, and the colour is that of its mirror reflection in daylight. They and ε are means over polarisations. The film is free-standing and has that mean ε, and the sunlight is AM1.5G. The sphere is far smaller than the wavelength, and a value for a range is a mean over photon energy. The dip is the lowest clear local minimum from 390 to 750 nm, and its place is only rough.", "The lowest plasmon is taken as the first energy at which ε₁ rises through zero with an ε₂ under 2, or under 5 if that zero is sharp. The strongest peak of energy loss can lie far higher."], "values": {"unscreened_plasma_energy_of_free_electrons_eV": 3.66, "least_unscreened_plasma_energy_over_polarisations_eV": 1.53, "polarisation_of_plasmon_and_onset": "across c", "lowest_plasmon_eV": 1.76, "interband_onset_eV": null, "width_of_clear_window_above_plasmon_eV": 0.0, "reflectance_percent": {"450 nm": 31, "550 nm": 21, "633 nm": 17, "650 nm": 17}, "permittivity_at_633_nm": {"ε1": 3.2, "ε2": 3.4}, "dip_in_reflectance": {"wavelength_nm": 640, "reflectance_percent": 17}, "interband_ε2": {"0.5 eV": 28, "0.75 eV": 23, "1 eV": 15, "1.25 eV": 8.7, "1.5 eV": 6.6, "2 eV": 3.2, "3 eV": 7.7, "5 eV": 9.4}, "colour_CIELAB": {"L*": 53, "a*": 0, "b*": -15, "C*": 15}, "sunlight_absorbed_by_an_opaque_piece_percent": 58, "daylight_through_a_10_nm_film_percent": 68, "width_of_hyperbolic_range_eV": 0.0, "absorption_of_a_small_sphere_in_water_um2_per_um3": {"400 to 700 nm": 9.9, "700 to 1350 nm": 17}, "mean_interband_ε2_from_800_to_2500_nm": 15}, "structure": {"cell": {"a": 3.929, "c": 18.7}, "sites": [["Y", "2a", 0, 0, 0], ["Y", "4e", 0, 0, 0.1824], ["W", "4e", 0, 0, 0.4061], ["N", "4e", 0, 0, 0.3005], ["N", "8g", 0, 0.5, 0.0858]], "relaxed_in": "r²SCAN", "starting_structure": "a guess, made by putting other elements into a known structure and scaling its cell"}, "ground_state": {"method": "r²SCAN", "program": "dft", "energy_above_hull_meV_per_atom": 103, "magnetic_order": "none"}, "notes_on_the_results": {"notes": ["The free electrons' plasma energy is 3.66 eV (4.3 across c and 1.5 along c). The plasmon is given for light polarised across c, where the crystal conducts best. With the transitions between bands, the lowest plasmon lies at 1.76 eV, where that polarisation's ε₁ rises through zero and ε₂, with the free electrons' part, is 3.0. With such a loss a zero counts only if its width is under a fifth of its energy, and this one's width is 0.35 eV. By axis, the lowest plasmons are: 1.76 eV across c and none under 8 eV (a zero at 0.25 eV is too damped) along c.", "Up to 8 eV, the mean ε₂ of the transitions between bands has a local peak of 11 at 4.1 eV. For light polarised across c, the ε₂ of the transitions between bands is already over 1 at 0.3 eV, the lowest energy that is looked at, so no onset is given. It is over 1 at the plasmon, so no clear window, in which it would stay under 1, opens there.", "At 633 nm, by axis, ε is 2.8 + 2.5i across c and 3.9 + 5.4i along c. Depending on the polarisation, it reflects 13% across c and 25% along c, a contrast of 12 points.", "Between 0.5 and 5 eV, a small sphere of it in water absorbs with its most prominent peak at 1.66 eV, where its cross-section for each volume is 30 μm² per μm³ and ε is −1.6 + 4.0i for the polarisation that absorbs most. By 5 eV that cross-section has risen further, to 43. The sphere's plasmon needs ε₁ near −3.5 and a small ε₂.", "From 5.85 eV to 7.65 eV, ε₁ is negative for one polarisation and positive for another, and that is the widest of several such stretches. But to count as hyperbolic it has to be larger in size than ε₂ in both, and no such range is 0.05 eV wide. Within that stretch it comes nearest at 6.88 eV, where ε is 1.3 + 5.0i across c and −1.4 + 5.3i along c."]}, "run_times": {"this_property": ["r²SCAN single point with independent-particle optics (11 atoms, 512 k-points, 71 empty bands): 30 min on 4 vCPUs (AMD EPYC)."]}}